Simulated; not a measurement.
{"formula": "Y3GaO6", "space_group": "Cmc2_1", "property": "core-level shift in X-ray photoemission", "of": {"line": "Ga 2p", "reference": "gallium, in space group 64"}, "method": {"name": "r²SCAN without spin–orbit coupling, with a core electron taken out of one atom in a supercell of 40 atoms, and the valence electrons relaxed (ΔSCF). Our own script subtracts the reference crystal's result", "program": "VASP 6.6.1, with our DFT code and pydefect 0.10.1 for a charged supercell's images", "known_error": "In our tests on 16 lines of oxides with a gap, 11 shifts were 0.4 to 1.5 eV above the measured ones, by 1.1 on average, and the others, which were Ti's and those of the narrow-gap Bi₂O₂Se, were up to 0.8 below them."}, "notes": ["The hole leaves the supercell charged. The screening part includes a correction of +0.67 eV for its periodic images, with the electrons' permittivity of 3.8 to 3.9 that our DFT code gives in r²SCAN.", "Counted from the valence band's top, as the known error's measurements of such crystals are too, a shift tells as much of that top as of the atom's charge. Counted from the Fermi level, as most spectra are, the line would lie higher by up to that top's real distance from the conduction band. The top is r²SCAN's, whose error differs between kinds of state, so a small shift between two crystals with unlike tops may be the functional's.", "A positive shift is a higher binding energy than the reference's. The initial-state part is from the level's depth in the ground state, and the screening part is positive where the hole is screened less well than in the reference. Satellites, vibrations and surfaces are left out.", "The level's depth is from the crystal's own cell, and the screening part from two runs of the supercell with the same settings, with the hole and without. There the hole's atom is a species of its own, and the others may have softer PAW files.", "The reference was calculated at its measured structure.", "The remaining notes are on the crystal's structure and ground state.", "The gap in r²SCAN is typically 20 to 30% too narrow, by our tests."], "values": {"binding_energy_from_the_valence_band_top_eV": 1115.23, "binding_energy_shift_eV": -1.17, "initial_state_part_eV": -3.21, "screening_part_eV": 2.04, "counted_from": "the valence band's top", "reference_counted_from": "the Fermi level"}, "structure": {"cell": {"a": 8.845, "b": 11.095, "c": 5.403}, "sites": [["Y", "4a", 0, 0.1023, 0], ["Y", "8b", 0.1933, 0.3946, 0.0467], ["Ga", "4a", 0, 0.3068, 0.5786], ["O", "4a", 0, 0.2849, 0.2421], ["O", "4a", 0, 0.4601, 0.7219], ["O", "8b", 0.1575, 0.2361, 0.7565], ["O", "8b", 0.1604, 0.0167, 0.2742]], "relaxed_in": "r²SCAN", "starting_structure": "a calculated one from the Materials Project"}, "ground_state": {"method": "r²SCAN", "program": "our DFT code", "energy_above_hull_meV_per_atom": 1, "magnetic_order": "none"}, "run_times": {"this_property": ["Our DFT code, r²SCAN DFPT permittivity and Born charges with their ground state (20 atoms, 48 k-points, 96-point k-mesh for the field's response in a reduced basis): 68 s on 16 vCPUs (AMD EPYC).", "pydefect, image-charge correction: 2 s on 4 vCPUs (AMD EPYC).", "Its runs, timed or not, include those on its reference."]}}